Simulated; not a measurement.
{"reaction": "Ir(tfac)3 → Ir(tfac)2 + tfac", "what": "Loss of tfac from tris(trifluoroacetylacetonato)iridium as a radical, in the gas", "ligands": {"tfac": "trifluoroacetylacetonato"}, "about": "Each species is calculated as one uncharged molecule in vacuum, in its lowest form found, whatever its form in a real solid, liquid or vapour. Molecules are chosen to fill series, and some have never been made.", "series": ["Loss of tfac from M(tfac)3 as a radical, in the gas", "Loss of X from IrX3 as a radical, in the gas"], "method": {"program": "The DFT code, in Gaussian basis sets, with all electrons and scalar relativity (X2C).", "structures": "Shapes, conformers and spins were searched with the learned potential OrbMol-v2. The lowest few of each spin were then relaxed in PBE0-D3(BJ), which also gave the harmonic vibrations. That used x2c-TZVPPall on C and H, and the energies' basis on other atoms.", "energies": "Single points on those structures, each with a search for lower electronic states, in x2c-TZVPPall (quadruple zeta from K on) with added diffuse functions, and with no counterpoise correction. Open shells are unrestricted, and so is a singlet where that lowers it. Each species has the spin that is lowest in ωB97M-V, which is the main method. ωB97M(2) is a double hybrid. Its second-order term can fail badly for a partly filled d shell, above all in the first row.", "thermal_terms": "An ideal gas at 1 bar, of rigid rotors with PBE0-D3(BJ)'s unscaled harmonic vibrations. The entropy of modes under about 100 cm⁻¹ is damped by Grimme's formula. Only one conformer counts, so entropies and free energies of floppy molecules are rough. All the methods share these terms, and the spin–orbit shift.", "charges_and_bond_orders": "Intrinsic charges and spin populations come from the DFT code's own form of intrinsic atomic orbitals, and bond orders are Wiberg–Mayer indices in similar orbitals.", "spin_orbit_coupling": "Its shift is that of self-consistent two-component PBE0, in a triple-zeta basis with spin–orbit core potentials on heavy atoms. A light degenerate radical has its first-order lowering instead, and a free F, Cl or Br atom has its hydride's shift plus that lowering (an atom's from the DFT code's built-in PBE atom)."}, "check_against_measurements": "This reaction counts as unchecked, as the check had too few cases like it. On 30 measured transition metals' bond enthalpies (nearly all to F, Cl or methyl, and none of them to Zr or Hf), ωB97M-V is off by a mean of 18 kJ/mol (4.8%), and passes the marks that were set beforehand.", "check_of_the_search": "Of 139 random reactions that were searched again, with 2.5 times the effort and other random starts, 0 of 263 species and 2 of 32 saddles came out over 4 kJ/mol lower. The largest fall in a barrier was 41 kJ/mol (13%). The reaction enthalpies moved by a mean of 0.1 kJ/mol (0.04%). That leaves out 1 whose repeat hadn't ended.", "products_less_reactants": {"enthalpy_at_298_K_kJ_per_mol": {"ωB97M-V": 323.7, "PBE0-D3(BJ)": 316.3, "r²SCAN-D4": 327.0, "ωB97M(2)": 342.5}, "agreement": "The 4 values agree on its sign. They span 26 kJ/mol, or 8% of ωB97M-V's.", "its_parts_kJ_per_mol": {"ωB97M-V electronic energy": 350.5, "spin–orbit shift": -13.4, "PBE0-D3(BJ) zero-point energy": -15.2, "heating to 298 K": 1.8}, "PBE0-D3(BJ)_entropy_at_298_K_J_per_mol_K": 228, "ωB97M-V_Gibbs_energy_at_1_bar_kJ_per_mol": {"298 K": 256, "500 K": 208, "700 K": 160}, "D3(BJ)_dispersion's_part_of_PBE0's_value_kJ_per_mol": 27.8}, "the_broken_bond_in_PBE0-D3(BJ)": {"ligand": "tfac", "binds": "by 2 of its 2 possible donor atoms", "distances_Å": {"Ir–O": [1.998, 1.998]}, "sum_of_those_bonds'_orders": 0.89, "ligand's_intrinsic_charge_e": -0.43, "ligand's_Bader_charge_e": -0.56, "electronic_energy_to_part_the_unrelaxed_fragments_kJ_per_mol": 559, "their_relaxation_afterwards_kJ_per_mol": {"the rest": -162, "the ligand": -54}}, "ceilings_on_the_rate": {"method": "A rough ceiling, as no path was searched: the equilibrium constant, times the rate at which the two products would rejoin if every collision of hard spheres 5 Å across did so, and at most kT/h. A barrier to rejoining, a change of spin or the need to line up makes the real rate lower, perhaps by powers of ten. It's the forward rate alone, in the high-pressure limit, so a small molecule at a reactor's pressure can be far slower, and a surface far faster. The rates aren't checked against measurements, and an error of 10 kJ/mol changes one 8-fold at 300 °C. The methods share their entropies, whose error can be tenfold too, and isn't in the spread.", "200 °C": {"log10_of_the_rate_per_s": {"ωB97M-V": -14.1, "PBE0-D3(BJ)": -13.3, "r²SCAN-D4": -14.4, "ωB97M(2)": -16.2}, "spread_across_methods_in_powers_of_ten": 2.9, "in_ωB97M-V": {"set_by": "the products' parting", "ΔH_kJ_per_mol": 323, "log10_of_the_prefactor_of_exp(−ΔH/RT)_per_s": 21.5}}, "300 °C": {"log10_of_the_rate_per_s": {"ωB97M-V": -7.8, "PBE0-D3(BJ)": -7.1, "r²SCAN-D4": -8.1, "ωB97M(2)": -9.5}, "spread_across_methods_in_powers_of_ten": 2.4, "in_ωB97M-V": {"set_by": "the products' parting", "ΔH_kJ_per_mol": 322, "log10_of_the_prefactor_of_exp(−ΔH/RT)_per_s": 21.5}}, "400 °C": {"log10_of_the_rate_per_s": {"ωB97M-V": -3.4, "PBE0-D3(BJ)": -2.9, "r²SCAN-D4": -3.7, "ωB97M(2)": -4.9}, "spread_across_methods_in_powers_of_ten": 2.0, "in_ωB97M-V": {"set_by": "the products' parting", "ΔH_kJ_per_mol": 321, "log10_of_the_prefactor_of_exp(−ΔH/RT)_per_s": 21.5}}}, "species": [{"species": "Ir(tfac)3", "name": "tris(trifluoroacetylacetonato)iridium", "formula": "C15H12F9IrO6", "spin": "singlet", "spins_tried": ["singlet", "triplet", "quintet"], "starts_relaxed": {"by the learned potential": 46, "by DFT, until clearly higher": 7}, "in_PBE0-D3(BJ)": {"bonds_to_the_centre": [{"ligand": "tfac", "count": 3, "binds": "by 2 of its 2 possible donor atoms", "distances_Å": {"Ir–O": [1.998, 1.998]}, "sum_of_those_bonds'_orders": 0.89, "ligand's_intrinsic_charge_e": -0.43}], "angles_degrees": {"O–Ir–O": [87, 88, 89, 90, 95, 176, 177]}, "centre's_charge_e": {"intrinsic": 1.29, "Bader": 1.68}, "dipole_moment_D": 3.86, "highest_filled_level_eV": -6.62, "orbital_gap_eV": 4.51, "zero_point_energy_kJ_per_mol": 719.4, "entropy_at_298_K_J_per_mol_K": 818, "strongest_harmonic_infrared_bands_[cm⁻¹,km/mol]": [[1196, 653], [1223, 559], [1343, 855], [1584, 507], [1659, 1129]], "atoms_Å": "Ir 0.000 0.000 0.000; F -0.935 0.124 4.540; C 0.272 0.575 4.192; F 1.164 -0.371 4.482; F 0.542 1.636 4.956; C 0.304 0.901 2.696; O 0.049 -0.118 1.994; C 0.589 2.192 2.299; C 0.647 2.646 0.969; C 0.926 4.092 0.713; O 0.459 1.944 -0.063; H 0.780 2.917 3.074; H 1.549 4.526 1.493; H -0.023 4.636 0.698; H 1.397 4.214 -0.260; F -1.024 -4.353 -1.200; C -1.618 -3.916 -0.088; F -0.976 -4.443 0.954; F -2.865 -4.393 -0.081; C -1.570 -2.387 -0.028; O -0.380 -1.961 -0.042; C -2.754 -1.680 0.030; C -2.874 -0.280 0.082; C -4.238 0.330 0.103; O -1.919 0.548 0.089; H -3.668 -2.251 0.033; H -4.234 1.219 0.731; H -4.992 -0.373 0.450; H -4.496 0.642 -0.912; F 1.478 -0.513 -5.006; C 0.466 -0.161 -4.209; F -0.563 -0.964 -4.482; F 0.111 1.084 -4.532; C 0.828 -0.242 -2.724; O -0.161 0.047 -1.991; C 2.114 -0.591 -2.366; C 2.601 -0.694 -1.050; C 4.015 -1.127 -0.834; O 1.941 -0.474 0.004; H 2.807 -0.808 -3.164; H 4.651 -0.871 -1.680; H 4.404 -0.684 0.081; H 4.030 -2.214 -0.712"}}, {"species": "Ir(tfac)2", "name": "bis(trifluoroacetylacetonato)iridium", "formula": "C10H8F6IrO4", "spin": "doublet", "⟨S²⟩_in_ωB97M-V": 0.756, "spins_tried": ["doublet", "quartet"], "starts_relaxed": {"by the learned potential": 38, "by DFT, until clearly higher": 6}, "in_PBE0-D3(BJ)": {"bonds_to_the_centre": [{"ligand": "tfac", "count": 2, "binds": "by 2 of its 2 possible donor atoms", "distances_Å": {"Ir–O": [1.961, 1.961]}, "sum_of_those_bonds'_orders": 1.02, "ligand's_intrinsic_charge_e": -0.44}], "angles_degrees": {"O–Ir–O": [87, 93, 180]}, "centre's_charge_e": {"intrinsic": 0.87, "Bader": 1.18}, "centre's_intrinsic_spin_population": 0.88, "dipole_moment_D": 0.0, "highest_filled_level_eV": -6.61, "orbital_gap_eV": 3.42, "zero_point_energy_kJ_per_mol": 477.5, "entropy_at_298_K_J_per_mol_K": 629, "strongest_harmonic_infrared_bands_[cm⁻¹,km/mol]": [[1198, 493], [1221, 342], [1255, 400], [1351, 568], [1624, 547]], "atoms_Å": "Ir 0.000 0.000 0.000; F -2.297 3.898 -0.924; C -2.493 2.903 -1.789; F -1.760 3.154 -2.875; F -3.778 2.927 -2.152; C -2.089 1.566 -1.169; O -0.865 1.553 -0.828; C -3.027 0.562 -1.043; C -2.765 -0.700 -0.490; C -3.852 -1.718 -0.398; O -1.638 -1.078 -0.038; H -4.027 0.761 -1.393; H -3.550 -2.617 -0.939; H -3.991 -2.004 0.646; H -4.793 -1.352 -0.802; F 2.295 -3.898 0.922; C 2.493 -2.903 1.788; F 1.761 -3.154 2.875; F 3.778 -2.929 2.149; C 2.089 -1.567 1.168; O 0.865 -1.553 0.828; C 3.026 -0.562 1.042; C 2.765 0.700 0.490; C 3.853 1.718 0.399; O 1.638 1.078 0.038; H 4.027 -0.761 1.392; H 3.552 2.617 0.941; H 3.990 2.006 -0.645; H 4.794 1.351 0.800"}}, {"species": "tfac", "name": "the neutral radical of the trifluoroacetylacetonato ligand", "formula": "C5H4F3O2", "smiles": "CC(=O)C=C([O])C(F)(F)F", "spin": "doublet", "⟨S²⟩_in_ωB97M-V": 0.773}], "run_times": ["search over shapes, conformers and spins, with the learned potential OrbMol-v2, 3 runs (14 to 43 atoms): 53 to 865 s each on 4 vCPUs (AMD EPYC).", "PBE0-D3(BJ) relaxations and vibrations, in the DFT code (43 atoms): 1,858 s on 32 vCPUs (AMD EPYC).", "single points in four functionals, with PBE0's charges and bond orders, in the DFT code (43 atoms): 552 s on 32 vCPUs (AMD EPYC).", "PBE0-D3(BJ) relaxations and vibrations, in the DFT code (29 atoms): 8,076 s on 16 vCPUs (AMD EPYC).", "single points in four functionals, with PBE0's charges and bond orders, in the DFT code (29 atoms): 741 s on 16 vCPUs (AMD EPYC).", "PBE0-D3(BJ) relaxations and vibrations, in the DFT code (14 atoms): 89 s on 8 vCPUs (AMD EPYC).", "single points in four functionals, with PBE0's charges and bond orders, in the DFT code (14 atoms): 87 s on 8 vCPUs (AMD EPYC).", "PBE0 single points without and with spin–orbit coupling, in the DFT code, 2 runs (29 to 43 atoms): 89 to 270 s each on 16 vCPUs (AMD EPYC).", "PBE0 single points without and with spin–orbit coupling, in the DFT code (14 atoms): 181 s on 4 vCPUs (AMD EPYC).", "PBE0-D3(BJ) single points of the two unrelaxed fragments, in the DFT code (29 atoms): 82 s on 16 vCPUs (AMD EPYC)."]}